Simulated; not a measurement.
{"formula": "MnRu4Al3", "space_group": "P4/mmm", "property": "magnetic moments under pressure", "method": {"name": "r²SCAN, from cells of slightly less and more volume with the shape and atoms relaxed, at 0 K", "program": "dft", "known_error": "In our tests of r²SCAN on three strongly magnetic metals, the net moment's fall with pressure was within 12% of the measured one in two of them, but three times too small in YFe₂, and in 29 crystals whose d ln m/d ln V was 1 or more, another meta-GGA found no magnetic order in half, and typically differed by a factor of two in the rest."}, "notes": ["The remaining notes are on the crystal's structure and ground state.", "r²SCAN can give a metal moments that are too large, or that the real one lacks, and can choose the wrong order."], "structure": {"cell": {"a": 4.207, "c": 5.962}, "sites": [["Mn", "1a", 0, 0, 0], ["Ru", "4i", 0, 0.5, 0.2486], ["Al", "1b", 0, 0, 0.5], ["Al", "1c", 0.5, 0.5, 0], ["Al", "1d", 0.5, 0.5, 0.5]], "relaxed_in": "r²SCAN", "starting_structure": "a guess, made by putting other elements into another crystal's structure, and relaxing or resizing it with learned potentials"}, "values": {"log_moment_slope_with_log_volume": 1.65, "hydrostatic_bulk_modulus_GPa": 221}, "ground_state": {"method": "r²SCAN", "program": "dft", "energy_above_hull_meV_per_atom": 0, "magnetic_order": "antiferromagnetic"}, "notes_on_the_results": {"notes": ["With 2% less and more volume (steps of 0.02 in ln V), and the shape and atoms relaxed, in the same magnetic order, the pressure changes by +4.62 and −4.20 GPa, which is a bulk modulus of 221 GPa. Each 1% of volume changes a by 0.34% and c by 0.33%.", "The integral of the spin density's size, which is 0.48 μB per atom, changes by −3.25% when squeezed and by +3.37% when stretched, so d ln m/d ln V is 1.65."]}, "run_times": {"this_property": ["r²SCAN relaxation in a fixed cell, 6 runs (16 atoms, 420 k-points, spin-polarised): from 55 s (2 steps) to 95 s (3 steps) on 16 vCPUs (Intel Xeon), summing to 7.0 min."]}}